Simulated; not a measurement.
{"fragment": "CH2C(C)O", "formula": "C3H2O", "face": "Pt(111)", "about": "Part of a network of reactions for the thermal atomic layer deposition of Pt on itself. The slab was cut from the crystal at rev-vdW-DF2's lattice (a = 3.954 Å), and is 6.8 Å thick, with its lowest 50% of atoms held. In rev-vdW-DF2's tests of this slab with Cl, CO and an adatom, a finer k-mesh than the energies' moved an energy of adsorption by up to 0.02 eV (1.5%), a wider cell (where the site was the same) by 0.03 eV (1.7%), and more held layers by 0.04 eV (2.7%), where the percentages are of those energies' mean size.", "method": "Plane-wave PAW DFT. rev-vdW-DF2 made the structures and vibrations, from starts that learned potentials proposed, and r²SCAN+rVV10, optB88-vdW and RPBE are single points on those structures. optB88-vdW is close kin to rev-vdW-DF2, so their agreement shows little, and RPBE has no dispersion, so it binds large fragments too weakly. A star marks what is adsorbed. Each fragment is alone in its cell on a clean face, where a film that grows is crowded and rough. Energies are electronic, with no zero-point energy unless they say so. The slab is Pt76, with its lowest 38 atoms held, in a cell of 1.29 nm² by 22.5 Å, with a dipole correction. Its k-mesh is 2×2 shifted for structures and 3×3 shifted for energies, which are extrapolated from a Gaussian smearing of 0.2 eV. Each energy had a search for lower electronic states. rev-vdW-DF2's also tested for a magnet, and the other methods have spin only where it found one. Free molecules and solids were relaxed in rev-vdW-DF2 too, in cells and meshes of their own, and each method has one cutoff for them and the slab. Atoms count as bonded within 1.22 times the sum of their covalent radii plus 0.1 Å, and hollows of different stacking aren't told apart. Wavenumbers are with the slab held still, so by the reduced mass the stretch of a bond to one of its atoms is too low, by up to about half where that atom is much the lighter.", "search": "The learned potential PET-MAD relaxed 112 starts, which were made by docking it at random sites. It then tried 64 changes to the lowest. Another learned potential relaxed 144 more starts. DFT relaxed 5 of the proposed structures.", "known_errors": ["Against 9 binding energies of H, O and small molecules on Ru, Rh and Ir, derived from measurements, the mean absolute error was 0.33 eV (29% of the mean size) in rev-vdW-DF2, 0.49 (43%) in r²SCAN+rVV10, 0.33 (29%) in optB88-vdW and 0.29 (25%) in RPBE. In rev-vdW-DF2, all of them were too strong. RPBE's error is mostly that of NH₃ and two alkanes, which it binds too weakly or not at all. In rev-vdW-DF2, 7 differences between them of over 0.2 eV (0.61 on average) were 25% off, and 100% had the right sign. So rev-vdW-DF2 missed our pass mark (0.2 eV and 25%, with differences under 50% off and 85% right in sign). Trends between faces are barely tested. No measured case had a halogen, a precursor or a large ligand, or was on Mo or a compound.", "A random 75 early fragments were searched again, about three times as hard and from another seed. In rev-vdW-DF2 that found a state over 0.1 eV lower (3% of a mean formation energy) in 6 of them, by at most 0.8 eV. The larger ones among them had had about 50 to 65 starts on PET-MAD, where later ones have 112."], "first_starts_that_became_something_else_on_PET-MAD": {"CH2CCO*": 2, "CCH2CO*": 2, "cyclo[C(O)CCH2]*": 1, "cyclo[C(CH2)CO]*": 1}, "formation_energy_eV": {"reaction": "3 CH4(g) + H2O(g) → CH2C(C)O* + 6 H2(g)", "rev-vdW-DF2": 3.84, "r²SCAN+rVV10": 4.12, "optB88-vdW": 3.84, "RPBE": 4.98, "range": "1.14 eV, 27% of their mean size (0.28 eV without RPBE)", "signs": "agree"}, "in_rev-vdW-DF2": {"bonded": "C to 3 Pt; C to 1 Pt", "bonds_to_the_slab_Å": {"C1–Pt(s)": [2.0, 2.0, 2.02], "C3–Pt(s)": [2.1]}, "own_bonds_Å": {"C1–C2": 1.51, "C2–C3": 1.54, "C3–H4": 1.1, "C3–H5": 1.1, "C2–O6": 1.21}, "bader_charge_e": -0.24, "bader_charges_e": {"C1": -0.26, "C2": 1.03, "C3": -0.09, "H4": 0.06, "H5": 0.06, "O6": -1.05}, "work_function_eV": {"clean": 5.95, "with_it": 6.12}, "d_band_centre_of_the_bonded_atoms_when_clean_eV": -2.18, "largest_move_of_a_slab_atom_Å": 0.24, "wavenumbers_cm-1": "32 144 171 306 371 450 539 605 614 698 830 1004 1038 1064 1342 1665 2946 3009", "poses_and_their_eV_above_it_on_the_structures_mesh": [["C to 3 Pt; C to 1 Pt", 0.0], ["C to 3 Pt; C to 1 Pt", 0.07], ["C to 3 Pt; C to 1 Pt", 0.1], ["C to 3 Pt; C to 1 Pt", 0.23], ["C to 3 Pt; C to 1 Pt (×2); O to 1 Pt", 0.54]], "structure_Å": "C1 0.00 0.00 1.14; C2 -0.78 -0.09 2.43; C3 -2.30 -0.27 2.22; H4 -2.61 -1.21 2.69; H5 -2.82 0.57 2.70; O6 -0.30 -0.02 3.54; Pt(s) 1.79 0.20 0.24; Pt(s) -0.79 1.44 0.01; Pt(s) -0.43 -1.59 0.01; Pt(s) -2.96 -0.34 0.23"}, "run_times": ["a search for a fragment's poses with the learned potential PET-MAD (82 atoms): 626 s on 16 vCPUs (AMD EPYC).", "relaxations with a learned potential, and not DFT (82 atoms): 23 s on one shared H100.", "rev-vdW-DF2 relaxation of a slab, 6 runs (76 to 82 atoms): 85 to 328 s each on 16 vCPUs (Intel Xeon).", "rev-vdW-DF2 single point on a slab, with a search for lower electronic states, 3 runs (76 to 82 atoms): 46 to 776 s each on 16 vCPUs (AMD EPYC, Intel Xeon).", "r²SCAN+rVV10 single point on a slab, with a search for lower electronic states, 2 runs (76 to 82 atoms): 208 to 822 s each on 16 vCPUs (AMD EPYC, Intel Xeon).", "optB88-vdW single point on a slab, with a search for lower electronic states, 2 runs (76 to 82 atoms): 71 to 292 s each on 16 vCPUs (AMD EPYC, Intel Xeon).", "RPBE single point on a slab, with a search for lower electronic states, 2 runs (76 to 82 atoms): 78 to 113 s each on 16 vCPUs (AMD EPYC, Intel Xeon).", "rev-vdW-DF2 force constants of an adsorbate by finite differences in the DFT code (82 atoms): 955 s on 16 vCPUs (AMD EPYC)."]}